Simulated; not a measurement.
{"formula": "SrLa2Co", "space_group": "R-3m", "property": "optical response and colour of a metal", "method": {"name": "r²SCAN", "program": "dft", "known_error": "In our tests on 21 metals, its reflectance near 633 nm missed the measured one by 4 percentage points in the median, but by 19 to 28 in copper, TiN and AuAl₂, and in an earlier test by 38 in VN."}, "notes": ["The spectrum is that of independent particles, without local fields or spin–orbit coupling. The free electrons' damping isn't calculated, but taken as 0.1 eV. The transitions between bands are smeared by 0.1 eV, and their lifetimes, which would smooth peaks and dips, are left out.", "A reflectance is a flat surface's at normal incidence, and the colour is that of its mirror reflection in daylight. They and ε are means over polarisations. The film is free-standing and has that mean ε, and the sunlight is AM1.5G. The sphere is far smaller than the wavelength, and a value for a range is a mean over photon energy. The dip is the lowest clear local minimum from 390 to 750 nm, and its place is only rough.", "These are the figures of the magnetic order that is given, and can change much with that order. The plasma energy and colour can be far off if the moments are false. r²SCAN misplaces the f levels of La, so the transitions from or to them are unreliable.", "The lowest plasmon is taken as the first energy at which ε₁ rises through zero with an ε₂ under 2, or under 5 if that zero is sharp. The strongest peak of energy loss can lie far higher. Over 8 eV ε₁ often grazes zero, so the plasmon can be many eV wide, and another zero could have counted. Its energy hasn't been tested against measurement.", "The remaining notes are on the crystal's structure and ground state.", "r²SCAN puts the magnetic metals Cr, Fe and Co too low in energy beside many of their compounds, so one that has been made can seem unstable, most of all where that element is among its competing phases."], "caution": "The crystal's structure or ground state is in some doubt; see the notes after the results.", "structure": {"cell": {"a": 4.111, "c": 30.48}, "sites": [["Sr", "3a", 0, 0, 0], ["La", "6c", 0, 0, 0.2139], ["Co", "3b", 0, 0, 0.5]], "relaxed_in": "r²SCAN", "starting_structure": "a calculated one from the Alexandria database"}, "values": {"unscreened_plasma_energy_of_free_electrons_eV": 2.87, "polarisation_of_plasmon_and_onset": "none, as they are those of the mean ε", "lowest_plasmon_eV": 9.19, "interband_onset_eV": null, "reflectance_percent": {"450 nm": 53, "550 nm": 52, "633 nm": 57, "650 nm": 58}, "permittivity_at_633_nm": {"ε1": -5.4, "ε2": 15}, "dip_in_reflectance": {"wavelength_nm": 550, "reflectance_percent": 52}, "interband_ε2": {"0.5 eV": 55, "0.75 eV": 52, "1 eV": 38, "1.25 eV": 27, "1.5 eV": 18, "2 eV": 14, "3 eV": 10, "5 eV": 2.7}, "plasmonic_quality_−ε1/ε2_at_633_nm": 0.37, "colour_CIELAB": {"L*": 78, "a*": 3, "b*": 0, "C*": 3}, "sunlight_absorbed_by_an_opaque_piece_percent": 40, "daylight_through_a_10_nm_film_percent": 32, "width_of_hyperbolic_range_eV": 0.0, "absorption_of_a_small_sphere_in_water_um2_per_um3": {"400 to 700 nm": 21, "700 to 1350 nm": 6.2}, "mean_interband_ε2_from_800_to_2500_nm": 37}, "ground_state": {"method": "r²SCAN", "program": "dft", "energy_above_hull_meV_per_atom": 97, "magnetic_order": "ferromagnetic", "kind_of_order_is_decided_in_this_method": false}, "notes_on_the_results": {"notes": ["The free electrons' plasma energy is 2.87 eV (2.9 across c and 2.8 along c). The mean ε₁ first rises through zero at 0.45 eV, but with an ε₂ of 65 that is too damped to count as a plasmon. The lowest zero that is sharp, or has little loss, is the plasmon at 9.19 eV.", "The mean ε₂ of the transitions between bands is already over 1 at 0.3 eV, the lowest energy that is looked at, so no onset is given. A clear window, in which it stays under 1 just above the plasmon, is looked for only where the plasmon lies under 5 eV.", "At 633 nm, by axis, ε is −7.3 + 15i across c and −1.4 + 14i along c. Depending on the polarisation, it reflects 61% across c and 50% along c, a contrast of 10 points by the unrounded values.", "Between 0.5 and 5 eV, a small sphere of it in water absorbs with its most prominent peak at 4.40 eV, where its cross-section for each volume is 156 μm² per μm³ and ε is −2.6 + 2.6i for the polarisation that absorbs most. The sphere's plasmon needs ε₁ near −3.5 and a small ε₂.", "From 0.41 eV to 0.78 eV, ε₁ is negative for one polarisation and positive for another. But to count as hyperbolic it has to be larger in size than ε₂ in both, and no such range is 0.05 eV wide. Within that stretch it comes nearest at 0.67 eV, where ε is 7.4 + 61i across c and −5.9 + 49i along c.", "The remaining notes are on the crystal's structure and ground state.", "Another structure of this formula, one from Alexandria in space group R3m, lies 7 meV per atom below the crystal.", "The magnetic order is undecided, since the lowest states are too close to rank with confidence. DFT often gives a metal weak moments that the real one lacks, so this one's may not be real."]}, "run_times": {"this_property": ["r²SCAN single point with independent-particle optics (4 atoms, 2,000 k-points, 100 bands, k·p interpolation between the k-points, spin-polarised): 1.9 min on 16 vCPUs (Intel Xeon)."]}}